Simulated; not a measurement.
{"formula": "ZnSnTeO6", "space_group": "P-31c", "property": "refractive index and optical absorption", "method": {"name": "r²SCAN by independent particles, moved to HSE06's gap, without excitons, local fields, phonons or spin–orbit coupling", "program": "dft", "known_error": "In our tests on 54 crystals with direct gaps over 1.2 eV, it missed the refractive index measured below the gap by 3% on average, while Abbe numbers were about a quarter too high, and absorption near the edge was often only half the measured."}, "notes": ["If p, d or f levels of Te form a band edge, spin–orbit coupling mixes them, which can brighten a weak or forbidden transition, though not one that parity forbids, and can shrink the spread between polarisations.", "The onsets share the error of HSE06's gap. In our tests on 31 oxides and halides of Zn, Cd, Ga, In, Ge, Sn or Sb, HSE06's gap was nearly always narrower than the measured one, by 0.55 eV on average.", "The remaining notes are on the crystal's structure and ground state.", "The gap of an oxide of Zn, Cd, In or tetravalent Sn in r²SCAN is often half the real one."], "values": {"refractive_index_at_long_wavelengths": 1.94, "electronic_permittivity": 3.77, "refractive_index_at_589_nm": 1.98, "refractive_index_at_589_nm_by_polarisation": {"across c": 2.0, "along c": 1.94}, "birefringence_at_long_wavelengths": 0.069, "birefringence_at_589_nm": 0.065, "abbe_number": 33, "onset_of_direct_absorption_at_1_per_μm_eV": 3.6, "onset_above_band_gap_eV": 0.27, "onset_of_direct_absorption_at_10_per_μm_eV": 5.23, "direct_absorption_at_589_nm_per_μm": 0, "efficiency_of_an_ideal_solar_cell_0.5_μm_thick_by_direct_absorption_percent": 0.8}, "structure": {"cell": {"a": 5.208, "c": 8.935}, "sites": [["Zn", "2b", 0, 0, 0], ["Sn", "2c", "1/3", "2/3", 0.25], ["Te", "2d", "2/3", "1/3", 0.25], ["O", "12i", 0.019, 0.3602, 0.631]], "relaxed_in": "r²SCAN", "starting_structure": "a guess, made by putting other elements into a known structure and scaling its cell"}, "ground_state": {"method": "r²SCAN", "program": "dft", "energy_above_hull_meV_per_atom": 72, "magnetic_order": "none"}, "notes_on_the_results": {"notes": ["Every transition is moved up by 1.17 eV, which makes the least direct gap 3.48 eV, as in HSE06. The band gap in HSE06 is 3.33 eV, and without phonons nothing is absorbed between the two.", "The transition across r²SCAN's least direct gap, at Γ, is weak: its Kane energy 2|p|²/m is 0.04 eV, as a mean over polarisations (0.06 across c and 0.00 along c). That is summed over the 2 transitions within about 0.03 eV of the lowest. The first transition at that point whose mean Kane energy is 1 eV or more lies 0.06 eV higher.", "Some polarisation reaches 1 per μm at 3.55 eV, and at 4.10 eV all of them do, a spread of 0.55 eV. By axis, it is first reached at 4.10 eV across c and 3.55 eV along c.", "Up to 10 eV, the mean ε₂, smoothed by 0.1 eV, has a peak of 2.3 at 6.4 eV.", "The remaining notes are on the crystal's structure and ground state.", "The crystal lies 72 meV per atom above another structure of this formula, one built by analogy with a form of MnSnTeO₆, in space group P321."]}, "run_times": {"this_property": ["HSE06 single point with band energies (18 atoms, 48 k-points, bands at 3 k-points): 24 s on 16 vCPUs (AMD EPYC).", "r²SCAN single point with independent-particle optics (18 atoms, 81 k-points, 127 bands, k·p interpolation between the k-points): 45 s on 4 vCPUs (AMD EPYC).", "r²SCAN single point with independent-particle optics (18 atoms, 81 k-points, 1 k-point for the optics, 25 empty bands): 14 s on 4 vCPUs (AMD EPYC).", "Together these used 10 vCPU-minutes."]}}